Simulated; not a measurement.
{"formula": "ZrGeTe3Se", "space_group": "Cmc2_1", "property": "band gap", "method": {"name": "HSE06, without phonons or spin–orbit coupling, but for the values that name the coupling", "program": "dft", "known_error": "In our tests on 27 semiconductors to which it gave under 1 eV, HSE06 missed the measured gap by 0.2 eV on average."}, "notes": ["HSE06's band edges were sought on its k-mesh, at points where the ground state's bands lie at or near their edges, and where its own levels pointed to a narrower gap. So a place that symmetry doesn't fix is usually taken from those bands, and is only rough.", "The change that spin–orbit coupling makes to the gap is from HSE06 made self-consistent with it.", "In our tests on 16 gaps under 4 eV, HSE06 with the coupling was 0.2 eV narrower than measured on average, and it can be 1 eV narrower in an ionic crystal.", "Coordinates of k are in the reciprocal axes of the conventional cell."], "values": {"band_gap_eV": 0.93, "gap_type": "indirect", "valence_top_at": "zone-boundary point k = (0, 1, 0)", "conduction_bottom_at": "near k = (0, 0, 0.42)", "least_direct_gap_eV": 0.98, "least_direct_gap_at": "zone-boundary point k = (0, 1, 0)", "band_gap_with_spin_orbit_eV": 0.75, "least_direct_gap_with_spin_orbit_eV": 0.79}, "structure": {"cell": {"a": 3.943, "b": 15.867, "c": 11.04}, "sites": [["Zr", "4a", 0, 0.1515, 0], ["Ge", "4a", 0, 0.2718, 0.1914], ["Te", "4a", 0, 0.1178, 0.7259], ["Te", "4a", 0, 0.2189, 0.4214], ["Te", "4a", 0, 0.4861, 0.4706], ["Se", "4a", 0, 0.3985, 0.6643]], "relaxed_in": "r²SCAN+rVV10", "starting_structure": "a calculated one from the Open Quantum Materials Database"}, "ground_state": {"method": "r²SCAN+rVV10", "program": "dft", "energy_above_hull_meV_per_atom": 47, "band_gap_eV": 0.61, "band_gap_with_spin_orbit_eV": 0.45, "magnetic_order": "none"}, "run_times": {"this_property": ["HSE06 single point with band energies, 2 runs (12 atoms): 28 s (12 k-points, bands at 2 k-points) and 40 s (81 k-points, bands at 8 k-points) on 16 vCPUs.", "HSE06+SOC single point with band energies (12 atoms, 12 k-points, bands at 2 k-points): 2.1 min on 32 vCPUs (Intel Xeon).", "Together these used 86 vCPU-minutes."]}}